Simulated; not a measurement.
{"formula": "Rb2PmPuO6", "space_group": "Fm-3m", "property": "relaxed structure and formation energy", "method": {"name": "r²SCAN", "program": "our DFT code", "known_error": "On compounds of Pa to Cm in our tests, with or without rVV10, it missed over 50 measured formation enthalpies by 0.07 to 0.08 eV per atom and 147 volumes by 2.2% on average."}, "notes": ["A learned potential took the relaxation's first steps, and DFT finished it. No distortion of lower symmetry was looked for, except any that an order of spins or orbitals brings, so the crystal may be unstable against one.", "The values with spin–orbit coupling rest on a further run, with no atom moved and the spins started along c. All the others leave it out.", "The hull is built from a list of measured and predicted phases of these elements, in the same method. Most of those were relaxed by a learned potential and then loosely by DFT, which in a few left the potential's cell as it was.", "The density takes Pm's mass number as 145.", "The density takes Pu's mass number as 244.", "The formation energy is relative to bcc Rb, double hcp Pm, distorted δ-Pu (not its usual form, antiferromagnetic in r²SCAN, unlike the real metal) and O₂ molecules.", "Our list of phases has no other structure of this formula, so none was compared.", "Pm is calculated as trivalent, with its 4f electrons held in the core, so their moment and levels are left out. Its PAW file is pslibrary's, regenerated with an added f projector that was set by agreement with VASP.", "Holding 4f in the core leaves false steps in formation energy from one lanthanide to the next. In our tests against measurement, and relative to La₂O₃, the sesquioxides in plain r²SCAN are bound too weakly by 0.4 eV for each Pr, 0.25 for Nd and 0.1 for Sm, and too strongly by up to 0.1 for Tb to Er and 0.2 for Tm. Gd's and Lu's, with 4f in the valence, are 0.15 and 0.2 too weak on that scale. The steps are smaller in alloys. The energy above the hull mostly cancels these steps. A frozen 4f shell overstates the lanthanides' contraction. In our r²SCAN tests against measured cells, insulators' volumes were typically 2% too large with Pr or Nd and 1 to 2% too small with Dy to Tm, against 0.5% too large with Y, La or Lu.", "A partly filled 5f shell has several states in r²SCAN, and a calculation can end in one that is up to 0.1 eV per atom above the lowest, with another gap and another ranking of the magnetic orders.", "The moments on plutonium are the spins alone, without the orbital moment, which opposes the spin and is usually as large or larger. The real moments on plutonium, and their order, may be quite different, or they may vanish.", "Its gap is called direct or indirect in the zone of the magnetic cell, which is twice as large as the crystal's primitive cell and folds its bands. r²SCAN puts the filled 5f levels of plutonium too high and the empty ones too low, so the real gap may be much wider than r²SCAN's, as it was by 1.5 to 2 eV in our tests of three dioxides.", "The formation energy isn't corrected for spin–orbit coupling.", "With spin–orbit coupling a gap in r²SCAN is usually too narrow, so it needn't be nearer the real one than the gap without.", "Its values with spin–orbit coupling are our DFT code's without it, plus the changes that VASP finds in r²SCAN, since our DFT code can't add it with our PAW files that hold 4f electrons in the core.", "r²SCAN can choose the wrong magnetic order, or give one to a crystal that really has none."], "structure": {"cell": {"a": 8.706}, "sites": [["Rb", "8c", 0.25, 0.25, 0.25], ["Pm", "4a", 0, 0, 0], ["Pu", "4b", 0.5, 0.5, 0.5], ["O", "24e", 0.2693, 0, 0]], "relaxed_in": "r²SCAN", "before_relaxation": {"source": "a calculated one from the Alexandria database", "space_group": "Fm-3m", "cell": {"a": 8.783}, "sites": [["Rb", "8c", 0.25, 0.25, 0.25], ["Pm", "4a", 0, 0, 0], ["Pu", "4b", 0.5, 0.5, 0.5], ["O", "24e", 0.2688, 0, 0]]}}, "values": {"formation_energy_eV_per_atom": -2.676, "energy_above_hull_meV_per_atom": 0, "band_gap_eV": 2.13, "gap_is_direct": false, "least_direct_gap_eV": 2.17, "density_g_per_cm3": 6.6, "volume_Å3_per_atom": 16.5, "magnetic_order_without_4f_moments": "antiferromagnetic", "kind_of_order_is_decided_in_this_method": true, "net_moment_without_4f_moments_μB_per_formula_unit": 0.0, "band_gap_with_spin_orbit_eV": 1.61, "dimensions_of_bonding": 3, "is_polar": false, "nearest_neighbours_Å": {"Pu–O": 2.01, "Pm–O": 2.34, "Rb–O": 3.08}, "neighbours": {"Rb": "12 O at 3.08 Å [RbO₁₂ cuboctahedron]", "Pm": "6 O at 2.34 Å [PmO₆ octahedron]", "Pu": "6 O at 2.01 Å [PuO₆ octahedron]", "O": "1 Pu at 2.01 Å, 1 Pm at 2.34 Å and 4 Rb at 3.08 Å"}, "shortest_distances_of_other_pairs_Å": {"Rb–Pm": 3.77, "Rb–Pu": 3.77}, "lowest_mixture_of_other_formulas": [{"formula": "Rb2PuO4", "space_group": "I4/mmm", "share_of_atoms": 0.7, "formation_energy_eV_per_atom": -2.46, "structure_is_from": "the Materials Project"}, {"formula": "Pm2O2(O2)", "space_group": "C2/m", "share_of_atoms": 0.3, "formation_energy_eV_per_atom": -3.118, "structure_is_by_analogy": true}], "energy_above_that_mixture_meV_per_atom": -19}, "notes_on_the_results": {"notes": ["Through its 6 O, Pm shares corners with 6 Pu. Through its 6 O, Pu shares corners with 6 Pm. That count leaves out Rb.", "The relaxed crystal is itself among the listed phases, one from Alexandria.", "Promethium and plutonium have no stable isotopes, so this crystal is radioactive.", "In VASP's r²SCAN, the gap with spin–orbit coupling is 1.63 eV, against 2.15 eV without it. Its band edges weren't searched for again with spin–orbit coupling, so its gap with that may be too wide."]}, "run_times": {"relaxation_and_ground_state": ["The learned potential PET-OMat, first guess at the structure, which DFT may not use (10 atoms): 11 s on 4 vCPUs (AMD EPYC).", "Our DFT code, r²SCAN single point, 7 runs: from 4 s (10 atoms, 4×4×4 k-mesh, light settings) to 33 s (20 atoms, 32 k-points, spin-polarised, light settings) on 4 vCPUs (Intel Xeon), summing to 2.3 min.", "Our DFT code, r²SCAN single point, 3 runs (20 atoms, spin-polarised): from 20 s (32 k-points, light settings) to 24 s (108 k-points) on 16 vCPUs (Intel Xeon), summing to 67 s.", "Our DFT code, r²SCAN relaxation (10 atoms, 4×4×4 k-mesh, spin-polarised, 4 steps): 32 s on 4 vCPUs (Intel Xeon).", "Our DFT code, r²SCAN single point with band energies, 3 runs (20 atoms, 108 k-points, spin-polarised): from 30 s (bands at 15 k-points) to 36 s (bands at 40 k-points) on 16 vCPUs (Intel Xeon), summing to 97 s."]}}